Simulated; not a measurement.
{"formula": "SrZnAsF", "space_group": "P4/nmm", "property": "point defect", "of": {"defect": "O on As's site"}, "method": {"name": "HSE06 supercell at one k-point, with the atoms held where r²SCAN left them after a search in PBEsol, and corrected for its size", "program": "VASP 6.6.1, with our DFT code for the band gap and the permittivities, and pydefect 0.10.1 for the correction", "known_error": "Twenty donors' levels were 0.13 eV from measured ones on average, but the eight deeper than 0.1 eV were 0.3 off and the worst 1.2."}, "notes": ["Charges from +1 to −1 were calculated, in a supercell of 64 atoms whose images lie 11.6 Å apart. There, at one mean-value k-point, away from Γ, VASP relaxed ten defect structures with PBEsol, and then, with r²SCAN, the best at each charge that the defect held. A relaxation stops, often at its first step in the second functional, once it is predicted to gain under 4 meV more in the first or 8 meV in the second, and that gain is counted. One that runs out of steps may have up to 50 meV left. The size correction (after Kumagai and Oba) uses a static permittivity of 13.1 to 17.0 by axis.", "Only the nearest neighbours are listed, so longer bonds may be left out."], "values": {"host_band_gap_eV": 1.5, "stable_charges": [1, -1], "further_charges_may_be_stable": true, "transition_levels": [{"charges": "+1/-1", "above_valence_band_eV": 1.08, "below_conduction_band_eV": 0.42}]}, "structure": {"origin_choice": 2, "cell": {"a": 4.099, "c": 9.124}, "sites": [["Sr", "2c", 0.25, 0.25, 0.3468], ["Zn", "2a", 0.75, 0.25, 0], ["As", "2c", 0.25, 0.25, 0.8318], ["F", "2b", 0.75, 0.25, 0.5]], "relaxed_in": "r²SCAN", "starting_structure": "a calculated one from the Materials Project"}, "ground_state": {"method": "r²SCAN", "program": "our DFT code", "energy_above_hull_meV_per_atom": 0, "magnetic_order": "none"}, "notes_on_the_results": {"notes": ["VASP then ran HSE06 on three of the defect's structures and on the perfect cell, with the atoms held. Those are the states that were stable in r²SCAN or might become so, and the hybrid hasn't tested any other charge. The valence-band top is the perfect cell's highest level, moved by r²SCAN's step from its k-point to the true top, and the gap of 1.5 eV is HSE06's by our DFT code.", "As the Fermi level rises through the gap, the defect's charge goes from +1 to −1. (+1/−1) lies 1.08 eV above the valence-band top and 0.42 eV below the conduction-band bottom. It takes more than one electron at once, but there the charge 0 lies 0.08 eV higher, so near that a negative U isn't shown.", "Counting from the valence-band top, the study from r²SCAN's energies, in the same gap, has (+1/−1) at 0.99 eV.", "At a charge of +1, it has 4 Zn at 2.13 to 2.16 Å, where As had 4 Zn at 2.56 Å and 4 Sr at 3.32 Å (of which 4 Sr are now 3.80 Å away), and lies 0.7 Å off the site. At a charge of −1, it has 2 Zn at 1.98 to 2.05 Å and 2 Sr at 2.40 to 2.52 Å, where As had 4 Zn at 2.56 Å and 4 Sr at 3.32 Å (of which 2 Sr are now 4.02 to 4.22 Å away and 2 Zn are now 3.13 to 3.63 Å away), and lies 1.3 Å off the site, and one Zn atom has moved 0.9 Å towards the defect's site.", "The remaining notes are on the crystal's structure and ground state.", "At its size, the gap in r²SCAN is typically 20 to 40% too narrow, by our tests, and can be under half the real one."]}, "run_times": {"this_property": ["Our DFT code, r²SCAN single point (8 atoms, 64 k-points): 6 s on 4 vCPUs (AMD EPYC).", "Our DFT code, HSE06 single point (8 atoms, 147 k-points): 24 s on 16 vCPUs (AMD EPYC).", "Our DFT code, r²SCAN single point with band energies (8 atoms, 128 k-points, bands at 4 k-points): 12 s on 4 vCPUs (Intel Xeon).", "Our DFT code, r²SCAN DFPT Γ-point phonons, permittivity and Born charges with their ground state (8 atoms, 144 k-points, 1,152-point k-mesh for the density and further k-points of its own for the field's response): 74 s on 16 vCPUs (AMD EPYC).", "pydefect, finite-size charge corrections, 11 runs: 2 to 3 s each on 4 vCPUs (Intel Xeon), summing to 24 s.", "Its runs, timed or not, include those on the perfect crystal, and the semilocal search for the defect's structures."]}}